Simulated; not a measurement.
{"formula": "Ba1.8Ca0.2CuO3", "space_group": "Immm", "property": "random alloy", "of": {"alloy": "(Ba1-xCax)2CuO3", "x": 0.1}, "method": {"name": "r²SCAN on a special quasirandom cell of 60 atoms, at 0 K and without the entropy of mixing; the gap is HSE06's without spin–orbit coupling, from that cell's highest filled level to its lowest empty one", "program": "The DFT code, and icet 4.0 for the arrangement", "known_error": "In our tests on nine magnetic oxides of copper, HSE06's gap was always wider than the measured one, by 1.4 eV on average."}, "notes": ["The gap is that of one small arrangement, whose outermost levels may lie on a few atoms, so it can differ in a larger cell.", "In our tests two codes' mixing energies differed by up to 1.3 meV per atom, which here would be 0.04 eV in the interaction parameter.", "Without a U, r²SCAN's gap in a compound with moments on an open d shell can be several times too narrow, or missing.", "r²SCAN can choose the wrong magnetic order for an end member, or give one to a crystal that really has none.", "The cell holds only 2 Ca atoms, so it is a rough stand-in for a random alloy.", "The distances are means over each shared site's 7 nearest atoms.", "The formation energy is relative to bcc Ba, fcc Ca, fcc Cu and O₂ molecules."], "structure": {"cell": {"a": 3.754, "b": 4.075, "c": 13.026}, "sites": [[{"Ba": 0.9, "Ca": 0.1}, "4i", 0, 0, 0.3545], ["Cu", "2a", 0, 0, 0], ["O", "2d", 0.5, 0, 0.5], ["O", "4i", 0, 0, 0.1477]], "relaxed_in": "r²SCAN", "starting_structure": "one between the relaxed Ba2CuO3 and Ca2CuO3, both begun in the structure of Ba2CuO3, which is a calculated one from the Materials Project"}, "values": {"band_gap_eV": 2.57, "mixing_energy_meV_per_atom": 20.8, "interaction_parameter_eV_per_shared_site": 0.692, "formation_energy_eV_per_atom": -2.191, "net_spin_moment_μB_per_atom": 0.0, "mean_sizes_of_spin_moments_in_atomic_spheres_μB": {"Cu": 0.42}, "density_g_per_cm3": 6.11, "volume_Å3_per_atom": 16.6, "volume_above_vegards_law_percent": 0.5, "mean_nearest_neighbour_distances_Å": {"Ba–O": 2.75, "Ca–O": 2.6}}, "ground_state": {"method": "r²SCAN", "program": "dft", "energy_above_hull_meV_per_atom": 23}, "notes_on_the_results": {"notes": ["The cell's spins were started in the antiferromagnetic order that was found for Ba2CuO3. No other start was tried, so a lower state may exist, and a real alloy's spins may be disordered. The mixing energy is taken from each end member's own lowest state, which for Ca2CuO3 is antiferromagnetic.", "The structure is the supercell's average, in Ba2CuO3's symmetry, and the atoms lie up to 0.24 Å from its sites. A learned potential took the relaxation's first steps, and DFT finished it."]}, "run_times": {"this_property": ["r²SCAN single point, 7 runs: from 7 s (6 atoms, 120 k-points, spin-polarised) to 41 s (12 atoms, 144 k-points, spin-polarised, light settings) on 4 vCPUs (Intel Xeon), summing to 2.4 min.", "r²SCAN single point, 4 runs (12 atoms, spin-polarised): from 6 s (144 k-points, light settings) to 26 s (200 k-points) on 16 vCPUs (Intel Xeon), summing to 47 s.", "r²SCAN relaxation, 2 runs (6 atoms, 392 k-points): 10 s (5 steps) and 19 s (4 steps) on 4 vCPUs (Intel Xeon).", "r²SCAN relaxation, 2 runs (spin-polarised, 6 steps): 7 s (12 atoms, 90 k-points) and 22 s (6 atoms, 392 k-points) on 16 vCPUs (Intel Xeon).", "r²SCAN relaxation (12 atoms, 90 k-points, spin-polarised, 7 steps): 3.6 min on 16 vCPUs (Intel Xeon).", "r²SCAN single point, 2 runs (12 atoms, 200 k-points, spin-polarised): 56 to 86 s each on 16 vCPUs (Intel Xeon).", "r²SCAN single point with band energies, 2 runs (12 atoms, 200 k-points, spin-polarised): 9 s (bands at 41 k-points) and 18 s (bands at 96 k-points) on 16 vCPUs (Intel Xeon).", "The learned potential PET-MAD, first guess at the structure, which DFT may not use (6 atoms): 13 s on 4 vCPUs (AMD EPYC).", "r²SCAN single point, 12 runs: from 7 s (6 atoms, 392 k-points, light settings) to 19 s (12 atoms, 196 k-points, spin-polarised, light settings) on 4 vCPUs (AMD EPYC), summing to 2.0 min.", "r²SCAN single point, 6 runs (spin-polarised): from 7 s (12 atoms, 200 k-points, light settings) to 3.0 min (60 atoms, 48 k-points) on 16 vCPUs (AMD EPYC), summing to 4.0 min.", "r²SCAN relaxation, 2 runs (6 atoms): 10 s (240 k-points, 6 steps) and 13 s (480 k-points, 5 steps) on 4 vCPUs (AMD EPYC).", "r²SCAN relaxation, 6 runs: from 8 s (6 atoms, 480 k-points, spin-polarised, 6 steps) to 2.7 min (60 atoms, 24 k-points, spin-polarised, 4 steps) on 16 vCPUs (AMD EPYC), summing to 3.5 min.", "r²SCAN single point with band energies, 4 runs (spin-polarised): from 12 s (12 atoms, 288 k-points, bands at 54 k-points) to 7.7 min (60 atoms, 48 k-points, bands at 95 k-points) on 16 vCPUs (AMD EPYC), summing to 16 min.", "The learned potential PET-OMat, relaxations of the shaken end members, with the choice of their supercell (60 atoms): 32 s on 4 vCPUs (AMD EPYC).", "icet and the learned potential PET-OMat, search for a special quasirandom structure, and its relaxation to start DFT from (60 atoms): 48 s on 4 vCPUs (AMD EPYC).", "HSE06 single point with band energies (60 atoms, 6 k-points, bands at 3 k-points, spin-polarised): 2.9 min on 32 vCPUs (AMD EPYC).", "Together these used 10 vCPU-hours.", "Its runs, timed or not, include those on its pure end members."]}}